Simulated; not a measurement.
{"series": "About 7.5 foreign atoms per nm² between two crystals of Si-terminated NiSi2(111)", "what_changes": "their element", "about": "These values are gathered from the members' own records, and the series may have further members that aren't given here. A pair of members is compared in the methods that have both. The methods disagree on it if two put it in opposite orders, each by more than any stated margin, and it's otherwise too close to tell if one is within that margin. Signs are counted likewise. A percentage is null where the mean size is within the margin. Agreement between methods doesn't show that they're right.", "quantities": [{"quantity": "the specific resistance at 300 K, in fΩ m²", "methods_and_checks": ["Landauer transmission at zero bias between perfect leads, by plane-wave DFT, with every method on one structure. The value is 1/G − (1/G₁ + 1/G₂)/2, where G₁ and G₂ are the ballistic conductances of the two leads alone. A join with foreign atoms is in the lowest form that was found with the conductors' faces free to rearrange, and not as a process would leave it. Leads of one conductor are aligned or twinned, so their clean join has no ordinary grain boundary and little or no resistance, whereas two conductors' has its own. Its values can differ twofold between nearly tied forms, or between repeats. This method missed its lab check. On sharp joins of 27 pairs of elemental metals, the main method differed from the resistances measured in cold, mostly sputtered multilayers by a factor of 1.8 on average, with 16 too high, and several off by over threefold. A magnet counted by a quarter of the sum of its two spins' resistances. Without the 4 pairs that mix most in those samples the mean factor was 1.6. Where two pairs' measurements differ by over 75%, it ordered them rightly 83% of the time. Through a layer of h-BN it was many orders of magnitude under the one measurement, whose transferred sheet may not have been in clean contact. We found no usable measurement for a conducting liner, a residue or a compound's join."], "members": [{"member": "C", "note": "It has 8.0 per nm². From the bottom up, the repeat's layers of atoms around the C are 5 Si / 5 Ni / 5 Si / 8 Si + 5 C + 4 Ni (over 2.1 Å) / 10 Si + 5 Ni (over 1.8 Å), with 0.8, 0.8, 2.5 and 3.3 Å between their mean heights. Those foreign atoms have 4 bonds to each other. The plane there that the fewest bonds between the leads' atoms cross has 63% as many as in the lower crystal, counting a bond as fading from 2.4 to 2.68 Å. Other forms, in r²SCAN: 5 (0.04 J/m² higher).", "r²SCAN": 3.18, "PBEsol": 2.73, "LAK": 3.53}, {"member": "Cl", "note": "It has 8.0 per nm². From the bottom up, the repeat's layers of atoms around the Cl are 5 Si / 5 Ni / 5 Si / 2 Cl / 3 Cl / 5 Si / 5 Ni / 5 Si, with 0.7, 0.8, 2.1, 1.4, 2.1, 0.8 and 0.6 Å between their mean heights. One plane there is crossed by no bond of under 2.68 Å between the leads' atoms. Other forms, in r²SCAN: 72.3 (0.00 J/m² higher) and 72.8 (0.00 J/m² higher).", "r²SCAN": 55.0, "PBEsol": 43.8, "LAK": 55.8}, {"member": "F", "note": "It has 8.0 per nm². From the bottom up, the repeat's layers of atoms around the F are 5 Si / 5 Ni / 5 Si / 2 F + 2 Si / 3 F / 5 Si + 1 Ni (over 0.6 Å) / 5 Ni + 5 Si (over 0.9 Å), with 0.7, 0.8, 1.5, 0.9, 1.4 and 1.3 Å between their mean heights. The plane there that the fewest bonds between the leads' atoms cross has 28% as many as in the lower crystal, counting a bond as fading from 2.4 to 2.68 Å. Other forms, in r²SCAN: 12.1 (0.02 J/m² higher) and 9.93 (0.05 J/m² higher).", "r²SCAN": 12.7, "PBEsol": 10.8, "LAK": 14.2}, {"member": "N", "note": "It has 8.0 per nm². From the bottom up, the repeat's layers of atoms around the N are 5 Si / 5 Ni / 5 Si / 5 N + 2 Si / 5 Si + 1 Ni / 5 Ni + 5 Si (over 1.0 Å), with 0.7, 0.9, 1.6, 1.7 and 1.3 Å between their mean heights. The plane there that the fewest bonds between the leads' atoms cross has 10% as many as in the lower crystal, counting a bond as fading from 2.4 to 2.68 Å. Other forms, in r²SCAN: 8.81 (0.01 J/m² higher) and 11.9 (0.08 J/m² higher).", "r²SCAN": 6.71, "PBEsol": 6.01, "LAK": 7.49}, {"member": "O", "note": "It has 8.0 per nm². From the bottom up, the repeat's layers of atoms around the O are 5 Si / 5 Ni / 5 Si / 5 O / 5 Si / 5 Ni / 5 Si, with 0.5, 0.9, 1.6, 1.6, 0.9 and 0.5 Å between their mean heights. One plane there is crossed by no bond of under 2.68 Å between the leads' atoms. Other forms, in r²SCAN: 9.74 (0.01 J/m² higher).", "r²SCAN": 17.7, "PBEsol": 16.0, "LAK": 18.8}], "agreement": {"margin": 0.02, "all methods": {"on_each_member's_sign": {"agree": 5, "disagree": 0}, "on_each_pair's_order": {"agree": 10, "disagree": 0}}, "PBEsol against r²SCAN": {"on_each_member's_sign": {"agree": 5, "disagree": 0}, "on_each_pair's_order": {"agree": 10, "disagree": 0}, "mean_difference": -3.19, "mean_absolute_difference_as_percent_of_the_mean_size": 16.7, "mean_absolute_difference_in_changes_between_members_as_percent_of_their_mean_size": 19.8}, "LAK against r²SCAN": {"on_each_member's_sign": {"agree": 5, "disagree": 0}, "on_each_pair's_order": {"agree": 10, "disagree": 0}, "mean_difference": 0.906, "mean_absolute_difference_as_percent_of_the_mean_size": 4.8, "mean_absolute_difference_in_changes_between_members_as_percent_of_their_mean_size": 2.3}}}, {"quantity": "the least work of separation that was found, with the foreign atoms free to take either face, in J/m²", "methods_and_checks": ["Plane-wave DFT, at 0 K, with the other methods as single points. A join with foreign atoms is in the lowest form that was found with the conductors' faces free to rearrange, and not as a process would leave it. Leads of one conductor are aligned or twinned, so their clean join has no ordinary grain boundary and little or no resistance, whereas two conductors' has its own. Its values can differ twofold between nearly tied forms, or between repeats. The work of separation is the least that was found for a cut at the join, with the foreign atoms free to take any place on either face, so a fast crack may need more. The leads' atoms only relax after each such move, though that can rebuild a face. None comes from or goes to the bulk on parting, so the faces keep any vacancies of the join. Works of adhesion missed our lab check, on 12 similar pairs, nearly all with Cu. Clean cells at 0 K differed from the measurements, most of which were made hot, by 99% of their size on average (10 too high)."], "members": [{"member": "C", "note": "It has 8.0 per nm². From the bottom up, the repeat's layers of atoms around the C are 5 Si / 5 Ni / 5 Si / 8 Si + 5 C + 4 Ni (over 2.1 Å) / 10 Si + 5 Ni (over 1.8 Å), with 0.8, 0.8, 2.5 and 3.3 Å between their mean heights. Those foreign atoms have 4 bonds to each other. The plane there that the fewest bonds between the leads' atoms cross has 63% as many as in the lower crystal, counting a bond as fading from 2.4 to 2.68 Å.", "r²SCAN": 2.04, "PBEsol": 2.15, "RPBE": 1.54}, {"member": "Cl", "note": "It has 8.0 per nm². From the bottom up, the repeat's layers of atoms around the Cl are 5 Si / 5 Ni / 5 Si / 2 Cl / 3 Cl / 5 Si / 5 Ni / 5 Si, with 0.7, 0.8, 2.1, 1.4, 2.1, 0.8 and 0.6 Å between their mean heights. One plane there is crossed by no bond of under 2.68 Å between the leads' atoms. A small or negative work, as in r²SCAN, PBEsol and RPBE, is unsure, since these methods have no long-range dispersion and only r²SCAN relaxed the gap. A negative one can mean that the rearranged halves lie lower, or that the faces repel at that gap in that method.", "r²SCAN": 0.06, "PBEsol": 0.04, "RPBE": -0.06}, {"member": "F", "note": "It has 8.0 per nm². From the bottom up, the repeat's layers of atoms around the F are 5 Si / 5 Ni / 5 Si / 2 F + 2 Si / 3 F / 5 Si + 1 Ni (over 0.6 Å) / 5 Ni + 5 Si (over 0.9 Å), with 0.7, 0.8, 1.5, 0.9, 1.4 and 1.3 Å between their mean heights. The plane there that the fewest bonds between the leads' atoms cross has 28% as many as in the lower crystal, counting a bond as fading from 2.4 to 2.68 Å. A small or negative work, as in RPBE, is unsure, since these methods have no long-range dispersion and only r²SCAN relaxed the gap.", "r²SCAN": 0.39, "PBEsol": 0.38, "RPBE": 0.03}, {"member": "N", "note": "It has 8.0 per nm². From the bottom up, the repeat's layers of atoms around the N are 5 Si / 5 Ni / 5 Si / 5 N + 2 Si / 5 Si + 1 Ni / 5 Ni + 5 Si (over 1.0 Å), with 0.7, 0.9, 1.6, 1.7 and 1.3 Å between their mean heights. The plane there that the fewest bonds between the leads' atoms cross has 10% as many as in the lower crystal, counting a bond as fading from 2.4 to 2.68 Å. On parting, 1 Si of the leads moved by over 1 Å (up to 2.8), and the work includes whatever that rebuilding gains.", "r²SCAN": 2.03, "PBEsol": 2.07, "RPBE": 1.47}, {"member": "O", "note": "It has 8.0 per nm². From the bottom up, the repeat's layers of atoms around the O are 5 Si / 5 Ni / 5 Si / 5 O / 5 Si / 5 Ni / 5 Si, with 0.5, 0.9, 1.6, 1.6, 0.9 and 0.5 Å between their mean heights. One plane there is crossed by no bond of under 2.68 Å between the leads' atoms. On parting, 2 Si of the leads moved by over 1 Å (up to 2.7), and the work includes whatever that rebuilding gains.", "r²SCAN": 1.47, "PBEsol": 1.41, "RPBE": 1.04}], "agreement": {"margin": 0.05, "all methods": {"on_each_member's_sign": {"agree": 3, "disagree": 1, "too_close_to_tell": 1}, "on_each_pair's_order": {"agree": 9, "disagree": 0, "too_close_to_tell": 1}}, "PBEsol against r²SCAN": {"on_each_member's_sign": {"agree": 4, "disagree": 0, "too_close_to_tell": 1}, "on_each_pair's_order": {"agree": 9, "disagree": 0, "too_close_to_tell": 1}, "mean_difference": 0.012, "mean_absolute_difference_as_percent_of_the_mean_size": 4.0, "mean_absolute_difference_in_changes_between_members_as_percent_of_their_mean_size": 7.1}, "RPBE against r²SCAN": {"on_each_member's_sign": {"agree": 3, "disagree": 1, "too_close_to_tell": 1}, "on_each_pair's_order": {"agree": 9, "disagree": 0, "too_close_to_tell": 1}, "mean_difference": -0.394, "mean_absolute_difference_as_percent_of_the_mean_size": 32.9, "mean_absolute_difference_in_changes_between_members_as_percent_of_their_mean_size": 18.2}}}]}